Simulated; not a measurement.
{"series": "B on F's site in different crystals", "what_changes": "the host, in order of its band gap", "about": "These values are gathered from the members' own records, and the series may have further members that aren't given here. A pair of members is compared in the methods that have both. The methods disagree on it if two put it in opposite orders, each by more than any stated margin, and it's otherwise too close to tell if one is within that margin. Signs are counted likewise. A percentage is null where the mean size is within the margin. Agreement between methods doesn't show that they're right.", "quantities": [{"quantity": "the donor level, at which it stops being positive, in eV below the conduction-band bottom", "methods_and_checks": ["Each member is one guest atom in a supercell at one k-point, corrected for the cell's size, and usually by a larger cell in r²SCAN, which in narrow gaps has four. With VASP its structures were searched for in PBEsol and relaxed in r²SCAN, with rVV10 where that is named. The hybrids HSE06 and DD-RSH-CAM, in our DFT code, start mainly from those and from each other's, and r²SCAN's levels are set against HSE06's band edges, so the three aren't independent. Spin–orbit coupling is left out. Where an element has several sites, members may be on different ones. A value that isn't settled is left out, and the members' own records have further doubts. On 104 measured levels r²SCAN was 14% of the gap off on average, which passed our mark. It missed on 3d metals on a site and in Ge. On 105 measured levels HSE06 was 13% of the gap off on average, which passed our mark. It missed on 3d metals on a site, on interstitials and in Ge. On 98 measured levels DD-RSH-CAM was 16% of the gap off on average, which passed our mark. It missed on 3d metals on a site, on interstitials, in Ge, on single acceptors, on interstitial hydrogen and on 3d metals. The tests of the method as it's run here weren't blind: the calculation, and our rules for which values count, were refined after results on those cases had been seen, though nothing was fitted to them. In earlier blind tests against measurement, all three passed our mark on hydrogen and missed it on single donors, and r²SCAN passed it on 3d metals and missed it on single acceptors. A level in the gap is never negative, so the tally of signs says nothing here."], "members": [{"member": "YOF (R-3m)", "r²SCAN": 1.96, "HSE06": 1.84, "DD-RSH-CAM": 2.44}, {"member": "CaF2 (Fm-3m)", "r²SCAN": 3.14, "HSE06": 2.95, "DD-RSH-CAM": 3.93}], "agreement": {"margin": 0.05, "all methods": {"on_each_member's_sign": {"agree": 2, "disagree": 0}, "on_each_pair's_order": {"agree": 1, "disagree": 0}}, "HSE06 against r²SCAN": {"on_each_member's_sign": {"agree": 2, "disagree": 0}, "on_each_pair's_order": {"agree": 1, "disagree": 0}, "mean_difference": -0.155, "mean_absolute_difference_as_percent_of_the_mean_size": 6.1, "mean_absolute_difference_in_changes_between_members_as_percent_of_their_mean_size": 5.9}, "DD-RSH-CAM against r²SCAN": {"on_each_member's_sign": {"agree": 2, "disagree": 0}, "on_each_pair's_order": {"agree": 1, "disagree": 0}, "mean_difference": 0.635, "mean_absolute_difference_as_percent_of_the_mean_size": 24.9, "mean_absolute_difference_in_changes_between_members_as_percent_of_their_mean_size": 26.3}}}, {"quantity": "the acceptor level, at which it turns negative, in eV above the valence-band top", "methods_and_checks": ["Each member is one guest atom in a supercell at one k-point, corrected for the cell's size, and usually by a larger cell in r²SCAN, which in narrow gaps has four. With VASP its structures were searched for in PBEsol and relaxed in r²SCAN, with rVV10 where that is named. The hybrids HSE06 and DD-RSH-CAM, in our DFT code, start mainly from those and from each other's, and r²SCAN's levels are set against HSE06's band edges, so the three aren't independent. Spin–orbit coupling is left out. Where an element has several sites, members may be on different ones. A value that isn't settled is left out, and the members' own records have further doubts. On 104 measured levels r²SCAN was 14% of the gap off on average, which passed our mark. It missed on 3d metals on a site and in Ge. On 105 measured levels HSE06 was 13% of the gap off on average, which passed our mark. It missed on 3d metals on a site, on interstitials and in Ge. On 98 measured levels DD-RSH-CAM was 16% of the gap off on average, which passed our mark. It missed on 3d metals on a site, on interstitials, in Ge, on single acceptors, on interstitial hydrogen and on 3d metals. The tests of the method as it's run here weren't blind: the calculation, and our rules for which values count, were refined after results on those cases had been seen, though nothing was fitted to them. In earlier blind tests against measurement, all three passed our mark on hydrogen and missed it on single donors, and r²SCAN passed it on 3d metals and missed it on single acceptors. A level in the gap is never negative, so the tally of signs says nothing here."], "members": [{"member": "YOF (R-3m)", "note": "It is (0/−2) in each method.", "r²SCAN": 5.11, "HSE06": 5.17, "DD-RSH-CAM": 6.42}, {"member": "CaF2 (Fm-3m)", "r²SCAN": 6.9, "HSE06": 7.01, "DD-RSH-CAM": 9.8}], "agreement": {"margin": 0.05, "all methods": {"on_each_member's_sign": {"agree": 2, "disagree": 0}, "on_each_pair's_order": {"agree": 1, "disagree": 0}}, "HSE06 against r²SCAN": {"on_each_member's_sign": {"agree": 2, "disagree": 0}, "on_each_pair's_order": {"agree": 1, "disagree": 0}, "mean_difference": 0.085, "mean_absolute_difference_as_percent_of_the_mean_size": 1.4, "mean_absolute_difference_in_changes_between_members_as_percent_of_their_mean_size": 2.8}, "DD-RSH-CAM against r²SCAN": {"on_each_member's_sign": {"agree": 2, "disagree": 0}, "on_each_pair's_order": {"agree": 1, "disagree": 0}, "mean_difference": 2.1, "mean_absolute_difference_as_percent_of_the_mean_size": 35.1, "mean_absolute_difference_in_changes_between_members_as_percent_of_their_mean_size": 88.8}}}]}